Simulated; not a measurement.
{"formula": "GdErO2Br2", "space_group": "P4mm", "property": "refractive index and optical absorption", "method": {"name": "r²SCAN+rVV10 by independent particles, moved to HSE06's gap, without excitons, local fields, phonons or spin–orbit coupling", "program": "our DFT code", "known_error": "We have no test on magnets or with 4f electrons held in the core, and in our tests on 54 other crystals with direct gaps over 1.2 eV, it missed the refractive index measured below the gap by 3% on average."}, "notes": ["Spin–orbit coupling, which is left out, may lower the onsets.", "The remaining notes are on the crystal's structure and ground state.", "Er is calculated as trivalent, with its 4f electrons held in the core, so their moment and levels are left out. Its PAW file is pslibrary's, regenerated with an added f projector that was set by agreement with VASP.", "The gap in r²SCAN+rVV10 is usually too narrow, but the 4f levels that are left out, above all Pr's and Tb's, can really lie inside a wide gap, and make the real one narrower still.", "r²SCAN+rVV10 can choose the wrong magnetic order, or give one to a crystal that really has none."], "values": {"refractive_index_at_long_wavelengths": 1.99, "electronic_permittivity": 3.97, "refractive_index_at_589_nm": 2.03, "refractive_index_at_589_nm_by_polarisation": {"across c": 2.06, "along c": 1.97}, "birefringence_at_long_wavelengths": 0.089, "birefringence_at_589_nm": 0.095, "abbe_number": 39, "onset_of_direct_absorption_at_1_per_μm_eV": 5.63, "onset_above_band_gap_eV": 0.13, "onset_of_direct_absorption_at_10_per_μm_eV": 6.0, "direct_absorption_at_589_nm_per_μm": 0, "efficiency_of_an_ideal_solar_cell_0.5_μm_thick_by_direct_absorption_percent": 0.0}, "structure": {"cell": {"a": 3.826, "c": 8.199}, "sites": [["Gd", "1a", 0, 0, 0], ["Er", "1b", 0.5, 0.5, 0.2777], ["O", "2c", 0.5, 0, 0.1452], ["Br", "1a", 0, 0, 0.476], ["Br", "1b", 0.5, 0.5, 0.8044]], "relaxed_in": "r²SCAN+rVV10", "starting_structure": "a calculated one from the Open Quantum Materials Database"}, "ground_state": {"method": "r²SCAN+rVV10", "program": "our DFT code", "energy_above_hull_meV_per_atom": 5, "magnetic_order_without_the_4f_moments_of_Er": "antiferromagnetic"}, "notes_on_the_results": {"notes": ["Every transition is moved up by 1.00 eV, which makes the least direct gap 5.50 eV, as in HSE06. That is also its band gap.", "The transition across r²SCAN+rVV10's least direct gap is weak: its Kane energy 2|p|²/m is 0.10 eV, as a mean over polarisations (0.00 across c and 0.29 along c). That is summed over the 2 transitions within about 0.03 eV of the lowest. The first transition at that point whose mean Kane energy is 1 eV or more lies 0.72 eV higher.", "The polarisations' onsets lie close together: their spread, from where one reaches 1 per μm to where all do, is 0.03 eV.", "Up to 12 eV, the mean ε₂, smoothed by 0.1 eV, has peaks of 1.4 at 6.3 eV, 6.7 at 7.8 eV, 7.1 at 9.1 eV and 7.4 at 9.8 eV.", "In a magnet one shift for all transitions is crude, and those within an ion's own shell, which colour many such crystals, are missing. Local fields would lower the index and the absorption most for light polarised perpendicular to its layers. In our tests on four layered semiconductors, that index less the one within the layers was 0.2 to 0.6 too high, so a large birefringence may be half the real one, and a small one many times too small or of the wrong sign. The 4f electrons of Er are held in the core, so every transition from or to them is missing, and the real crystal can absorb light below these onsets. r²SCAN+rVV10 misplaces the f levels of Gd, so the transitions from or to them are unreliable.", "The onsets share the error of HSE06's gap. In our tests on crystals other than halides to which it gave 4 to 6 eV, HSE06 missed 14 measured band gaps by 0.4 eV on average, nearly always too narrow, and 28 edges of absorption by as much, either way."]}, "run_times": {"this_property": ["Our DFT code, HSE06 single point with band energies (12 atoms, 32 k-points, bands at 1 k-point, spin-polarised): 94 s on 16 vCPUs (Intel Xeon).", "Our DFT code, r²SCAN+rVV10 single point with independent-particle optics (12 atoms, 150 k-points, 75-point k-mesh for the optics, 136 bands, k·p interpolation between the k-points, spin-polarised): 3.6 min on 4 vCPUs (Intel Xeon).", "Our DFT code, r²SCAN+rVV10 single point with independent-particle optics (12 atoms, 150 k-points, 1 k-point for the optics, 59 empty bands, spin-polarised): 2.6 min on 4 vCPUs (Intel Xeon).", "Together these used 50 vCPU-minutes."]}}